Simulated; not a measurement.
{"material": "A free film of tetragonal (P4₂/nmc) Hf0.5Zr0.5O2 with (101) faces, 6 layers of cations thick, at its crystal's own lattice, bare, doped with 1 × (1 Y for Hf and 1 interstitial H) in the cell", "series": ["A free film of tetragonal (P4₂/nmc) Hf0.5Zr0.5O2 with (101) faces, 6 layers of cations thick, at its crystal's own lattice, bare, doped with 1 × (a dopant's neutral group) in the cell. What changes is the dopant.", "A free film of a compound in the phase tetragonal (P4₂/nmc) with (101) faces, 6 layers of cations thick, at its crystal's own lattice, bare, doped with 1 × (1 Y for the host's cation and 1 interstitial H) in the cell. What changes is the compound.", "A free film of Hf0.5Zr0.5O2, 6 layers of cations thick, with 4 in each, at its crystal's own lattice, doped with 1 × (1 Y for Hf and 1 interstitial H) in the cell. What changes is the phase and its face."], "method": "Plane-wave PAW DFT in VASP 6.6.1, with static nuclei and a 600 eV cutoff, on a neutral periodic film of Zr12Hf11YO48H with 14 Å of vacuum and a dipole correction. It was cut from the crystal's r²SCAN+rVV10 structure (indexed on a cell of 3.580, 3.580 and 5.181 Å at 90.0°, 90.0° and 90.0°), with a face of 7.159 × 7.243 Å at 60.4°. Hf and Zr fill alternate planes, which cross the film. Energies are on a 1×2 k-mesh that is shifted off Γ. Levels are on a 2×2 one with Γ, which can miss a band's edge, and so are HSE06's energies, as differences from r²SCAN+rVV10's. One-shot HSE06 is HSE06's energy and levels on r²SCAN+rVV10's orbitals, without self-consistency. There is no vibrational energy, substrate or electrode. The cell has 24 cation sites, 4 in each layer, so the dopants aren't dilute. At each depth the learned potential PET-MAD, with an electrostatic term of ours, searched their sites and surroundings, from the undoped film's r²SCAN+rVV10 structure. The dopants stay in the named layers of cations, or for an anion beside them, and anything that only balances their charge may lie about a layer further. The middle is only 2 layers under a face's, so it isn't the bulk. It is both central layers, which dopants may share, so the sign of the vacuum's step there can depend on which the search took. A dopant may also take a Zr's place, and that Zr then takes a nearby Hf's in its layer. r²SCAN+rVV10 relaxed the lowest few, with every atom free and steps from PET-MAD, and the other functionals' values are single points on the lowest that keeps the phase, or failing that the lowest. For the solution energy the undoped film takes up 1 cation of bixbyite Y2O3 and 0.5 H2O and gives off 1 cation of monoclinic HfO2, with molecules as free ones at 0 K. By our own mark, a doped film keeps its phase if the bonds of the half of its cations that lie furthest from the dopants are, as vectors, within 0.16 Å of the undoped film's on average.", "known_errors": ["r²SCAN+rVV10's segregation energies, against 4 estimated from annealed surfaces (Y in ZrO2 and Al2O3, Ca in MgO and Mg in Al2O3): 143% off on average (our mark is 50%), and 3 are too large in size; 4 of 4 have the right sign. This missed our marks. Their trends across dopants, and the solution energies, are unchecked.", "The crystals' ionisation energies in HSE06, one-shot or self-consistent, against 9 from photoemission on oxides and GaN: 7% off on average (our mark is 10%), and 3 are too large in size; the changes between them are 71% off (mark 50%), and 24 of 27 go the right way. This missed our marks.", "A search with twice the effort, from another seed, found a lower form, by over 0.05 eV a cell, in 3 of 35 of the dopants' depths that keep their phase. The largest gain was 1.05 eV a cell, or 70% of their mean solution energy.", "In PBEsol, Quantum ESPRESSO's energies for each area differ from VASP's by 1.1% on average, in 82 of our bare films.", "On average over the 306 of our bare Hf0.5Zr0.5O2 films that had both, one-shot HSE06 differs from self-consistent HSE06 by 0.2% in the energy for each area, +0.05 eV (+0.6%) in the ionisation energy and +0.13 eV (+2.4%) in the gap.", "A dopant's own empty level may be further off. One-shot gaps are wider than self-consistent ones by 10% in TiO2, 32% in CeO2, and within 5% of them in our other compounds that had both.", "A doped film often has several nearly tied forms, and which is lowest can change the vacuum's step by 1 eV, or as much as its whole size."], "doubts": ["Some of these results are doubtful; see the notes after them."], "thickness_at_the_crystal's_density_nm": 1.77, "segregation_energy_eV_per_Y": {"about": "The film's energy with the dopants there, over that with them in its middle.", "in the top layer": {"r²SCAN+rVV10": -2.173, "r²SCAN": -2.097, "PBEsol": -2.041, "LDA": -2.174, "one-shot HSE06": -2.168, "methods_agree_on_the_sign": "yes"}, "in the second layer": {"r²SCAN+rVV10": -0.408, "r²SCAN": -0.442, "PBEsol": -0.53, "LDA": -0.524, "one-shot HSE06": -0.553, "methods_agree_on_the_sign": "yes"}}, "about_the_edges": "Against the vacuum beside each face. The film's own edges are its last filled and first empty levels, wherever in the film they lie.", "the_undoped_film's_own_edges_eV": {"r²SCAN+rVV10": {"top": {"ionisation_energy": 7.13, "electron_affinity": 2.75}, "bottom": {"ionisation_energy": 7.14, "electron_affinity": 2.77}, "gap": 4.37}, "one-shot HSE06": {"top": {"ionisation_energy": 7.87, "electron_affinity": 2.24}, "bottom": {"ionisation_energy": 7.89, "electron_affinity": 2.26}, "gap": 5.63}}, "about_the_sites": "Coordinations are Hoppe's effective ones, with their weighted bond lengths, and charges are Bader's.", "with_the_dopants": {"in the top layer": {"search": "PET-MAD relaxed 576 starts, of which 10 left the phase, and r²SCAN+rVV10 relaxed 3. Of PET-MAD's starts, 4 came from the forms that like dopants or hosts take. The others ended +0.00 and +0.03 eV from this one.", "r²SCAN+rVV10_change_in_the_bonds_far_from_them_A": 0.01, "that_change_in_each_layer_from_the_top_A": [0.23, 0.09, 0.03, 0.01, 0.01, 0.01], "solution_energy_eV_per_Y": {"r²SCAN+rVV10": -2.038, "r²SCAN": -1.92, "PBEsol": -1.821, "LDA": -2.108, "one-shot HSE06": -1.832, "methods_agree_on_the_sign": "yes"}, "change_from_the_undoped_film_in_the_top's_vacuum_over_the_bottom's_eV": {"r²SCAN+rVV10": -1.33, "r²SCAN": -1.33, "PBEsol": -1.29, "LDA": -1.33}, "the_film's_own_edges_eV": {"r²SCAN+rVV10": {"top": {"ionisation_energy": 5.8, "electron_affinity": 1.44}, "bottom": {"ionisation_energy": 7.15, "electron_affinity": 2.79}, "gap": 4.36}, "one-shot HSE06": {"top": {"ionisation_energy": 6.55, "electron_affinity": 0.93}, "bottom": {"ionisation_energy": 7.89, "electron_affinity": 2.28}, "gap": 5.61}}, "r²SCAN+rVV10_sites": [{"what": "Y", "depth_under_the_top_layer_A": -0.11, "coordination": 6.4, "bond_A": 2.303, "bader_charge_e": 2.27}, {"what": "H", "depth_under_the_top_layer_A": -2.12, "distances_to_those_before_A": [3.21]}]}, "in the second layer": {"search": "PET-MAD relaxed 736 starts, of which 85 left the phase, and r²SCAN+rVV10 relaxed 6. Of PET-MAD's starts, 3 came from the forms that like dopants or hosts take. The others ended -0.29 (out of the phase), +0.05, +0.08, +0.08 and +0.11 eV from this one.", "r²SCAN+rVV10_change_in_the_bonds_far_from_them_A": 0.03, "that_change_in_each_layer_from_the_top_A": [0.43, 0.36, 0.12, 0.04, 0.02, 0.02], "solution_energy_eV_per_Y": {"r²SCAN+rVV10": -0.272, "r²SCAN": -0.266, "PBEsol": -0.311, "LDA": -0.458, "one-shot HSE06": -0.217, "methods_agree_on_the_sign": "yes"}, "change_from_the_undoped_film_in_the_top's_vacuum_over_the_bottom's_eV": {"r²SCAN+rVV10": 0.02, "r²SCAN": 0.03, "PBEsol": 0.02, "LDA": 0.02}, "the_film's_own_edges_eV": {"r²SCAN+rVV10": {"top": {"ionisation_energy": 7.15, "electron_affinity": 2.77}, "bottom": {"ionisation_energy": 7.15, "electron_affinity": 2.77}, "gap": 4.38}, "one-shot HSE06": {"top": {"ionisation_energy": 7.89, "electron_affinity": 2.27}, "bottom": {"ionisation_energy": 7.89, "electron_affinity": 2.27}, "gap": 5.62}}, "r²SCAN+rVV10_sites": [{"what": "Y", "depth_under_the_top_layer_A": 2.99, "coordination": 7.6, "bond_A": 2.335, "bader_charge_e": 2.26}, {"what": "H", "depth_under_the_top_layer_A": 0.89, "distances_to_those_before_A": [3.85]}]}, "in the middle": {"search": "PET-MAD relaxed 619 starts, of which 482 left the phase, and r²SCAN+rVV10 relaxed 5. Of PET-MAD's starts, 8 came from the forms that like dopants or hosts take. The others ended -0.73 (out of the phase), -0.24 (out of the phase), +0.05 (out of the phase) and +0.09 eV from this one.", "r²SCAN+rVV10_change_in_the_bonds_far_from_them_A": 0.09, "that_change_in_each_layer_from_the_top_A": [0.14, 0.14, 0.27, 0.13, 0.07, 0.05], "solution_energy_eV_per_Y": {"r²SCAN+rVV10": 0.135, "r²SCAN": 0.176, "PBEsol": 0.22, "LDA": 0.066, "one-shot HSE06": 0.335, "methods_agree_on_the_sign": "yes"}, "change_from_the_undoped_film_in_the_top's_vacuum_over_the_bottom's_eV": {"r²SCAN+rVV10": 0.31, "r²SCAN": 0.31, "PBEsol": 0.27, "LDA": 0.27}, "the_film's_own_edges_eV": {"r²SCAN+rVV10": {"top": {"ionisation_energy": 7.12, "electron_affinity": 3.09}, "bottom": {"ionisation_energy": 6.84, "electron_affinity": 2.81}, "gap": 4.03}, "one-shot HSE06": {"top": {"ionisation_energy": 7.86, "electron_affinity": 2.6}, "bottom": {"ionisation_energy": 7.58, "electron_affinity": 2.32}, "gap": 5.26}}, "r²SCAN+rVV10_sites": [{"what": "Y", "depth_under_the_top_layer_A": 5.94, "coordination": 7.9, "bond_A": 2.349, "bader_charge_e": 2.26}, {"what": "H", "depth_under_the_top_layer_A": 4.64, "distances_to_those_before_A": [2.94]}]}}, "r²SCAN+rVV10_structure_with_the_dopants_in_the_top_layer": {"cell_A": [[7.159, 0.0, 0.0], [3.58, 6.297, 0.0], [0.0, 0.0, 31.6]], "fractional_positions": {"H": "0.5564 0.2991 0.7787", "O": "0.5901 0.2787 0.7490; 0.6356 0.7365 0.7379; 0.1279 0.2893 0.7374; 0.1351 0.7265 0.7353; 0.2936 0.9356 0.6924; 0.7598 0.9588 0.6914; 0.7746 0.4141 0.6860; 0.3394 0.3945 0.6834; 0.9555 0.6120 0.6494; 0.4341 0.6267 0.6434; 0.9707 0.0676 0.6388; 0.4579 0.0706 0.6383; 0.6107 0.2833 0.6012; 0.1007 0.2944 0.5995; 0.6515 0.7225 0.5928; 0.1276 0.7285 0.5913; 0.2802 0.9488 0.5540; 0.7714 0.9521 0.5538; 0.3085 0.3884 0.5460; 0.8026 0.3916 0.5448; 0.9452 0.6136 0.5081; 0.4407 0.6185 0.5076; 0.9782 0.0493 0.4988; 0.4743 0.0495 0.4984; 0.6143 0.2755 0.4611; 0.1110 0.2768 0.4609; 0.6459 0.7121 0.4528; 0.1432 0.7138 0.4524; 0.2817 0.9397 0.4152; 0.7804 0.9405 0.4149; 0.3138 0.3747 0.4056; 0.8127 0.3753 0.4054; 0.4502 0.5992 0.3678; 0.9516 0.5989 0.3677; 0.9809 0.0409 0.3601; 0.4800 0.0419 0.3598; 0.6194 0.2652 0.3209; 0.1185 0.2654 0.3208; 0.6480 0.7050 0.3131; 0.1474 0.7052 0.3130; 0.2875 0.9255 0.2765; 0.7861 0.9262 0.2763; 0.3179 0.3677 0.2688; 0.8172 0.3688 0.2686; 0.9550 0.5924 0.2276; 0.4548 0.5920 0.2275; 0.9806 0.0375 0.2215; 0.4796 0.0373 0.2213", "Y": "0.9588 0.0924 0.7151", "Zr": "0.9475 0.5962 0.7144; 0.4479 0.6100 0.7092; 0.7912 0.9204 0.6208; 0.2828 0.9279 0.6185; 0.6266 0.2487 0.5268; 0.1239 0.2526 0.5267; 0.4636 0.5755 0.4340; 0.9632 0.5751 0.4335; 0.3009 0.9004 0.3415; 0.8006 0.9010 0.3414; 0.6404 0.2247 0.2503; 0.1410 0.2235 0.2503", "Hf": "0.4439 0.1022 0.7079; 0.7864 0.4231 0.6204; 0.2881 0.4271 0.6184; 0.6267 0.7515 0.5268; 0.1239 0.7523 0.5258; 0.4619 0.0783 0.4333; 0.9617 0.0789 0.4332; 0.2988 0.4058 0.3397; 0.7986 0.4061 0.3395; 0.6315 0.7385 0.2477; 0.1316 0.7383 0.2477"}}, "notes_on_the_results": {"doubts": ["The film with the dopants in the second layer is only metastable. Another, in which the bonds far from them change by 0.48 Å, lies 0.29 eV a cell lower in r²SCAN+rVV10. No barrier towards the lower film was calculated, so this one may only rest on a shoulder on the way there.", "The film with the dopants in the middle is only metastable. Another, in which the bonds far from them change by 0.50 Å, lies 0.73 eV a cell lower in r²SCAN+rVV10. No barrier towards the lower film was calculated, so this one may only rest on a shoulder on the way there.", "The undoped film may have such a lower form too, whether or not its own record has found one, so this doesn't show that the dopants cause it."]}, "run_times": ["a crystal's r²SCAN+rVV10 relaxation in VASP, with steps from PET-MAD, 2 runs (12 atoms): 246 to 473 s each on 16 vCPUs (AMD EPYC).", "a search of the faces with the learned potential PET-MAD, 2 runs (72 atoms): 333 to 535 s each on 16 vCPUs (AMD EPYC).", "a film's r²SCAN+rVV10 relaxation in VASP, with steps from PET-MAD, 20 runs (72 to 73 atoms): 725 to 2,211 s each on 16 vCPUs (AMD EPYC, Intel Xeon).", "a search of the dopants' sites with the learned potential PET-MAD, 12 runs (73 atoms): 280 to 735 s each on 32 vCPUs (AMD EPYC, Intel Xeon).", "a search of the dopants' sites with the learned potential PET-MAD, 4 runs (73 atoms): 48 to 219 s each on 8 vCPUs (AMD EPYC, Intel Xeon).", "a film's single points in VASP, in r²SCAN+rVV10, r²SCAN, PBEsol and the LDA, with Bader's charges by critic2, 4 runs (72 to 73 atoms): 1,402 to 1,821 s each on 16 vCPUs (AMD EPYC).", "a film's one-shot HSE06 single point in VASP, after one in r²SCAN+rVV10, 4 runs (72 to 73 atoms): 1,133 to 1,618 s each on 32 vCPUs (AMD EPYC, Intel Xeon).", "a crystal's single points in VASP, in r²SCAN+rVV10, r²SCAN, PBEsol and the LDA, with Bader's charges by critic2 (12 atoms): 261 s on 8 vCPUs (AMD EPYC).", "a crystal's one-shot HSE06 single point in VASP, after one in r²SCAN+rVV10, 2 runs (12 atoms): 135 to 313 s each on 8 vCPUs (AMD EPYC).", "a crystal's r²SCAN+rVV10 relaxation in VASP, with steps from PET-MAD (40 atoms): 1,171 s on 32 vCPUs (AMD EPYC).", "a crystal's single points in VASP, in r²SCAN+rVV10, r²SCAN, PBEsol and the LDA, with Bader's charges by critic2 (40 atoms): 1,337 s on 32 vCPUs (AMD EPYC).", "a crystal's one-shot HSE06 single point in VASP, after one in r²SCAN+rVV10 (40 atoms): 751 s on 16 vCPUs (AMD EPYC).", "a crystal's single points in VASP, in r²SCAN+rVV10, r²SCAN, PBEsol and the LDA, with Bader's charges by critic2 (12 atoms): 176 s on 16 vCPUs (AMD EPYC).", "a molecule's r²SCAN+rVV10 relaxation in VASP, and its single points in the other functionals (3 atoms): 457 s on 16 vCPUs (AMD EPYC)."]}